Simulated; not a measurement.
{"property": "adsorption energy", "adsorbate": "HfCl4", "adsorbate_name": "hafnium tetrachloride", "adsorbate_formula": "Cl4Hf", "surface": "bare TiN(100)", "series": ["Adsorption of compounds of Hf on bare TiN(100), changing the ligands", "Adsorption of the compounds MCl4 on bare TiN(100), changing the central atom M", "Adsorption of HfCl4 on the bare (100) faces of cubic nitrides and carbides, changing the compound", "Adsorption of HfCl4 on the metals, nitrides and oxides that meet in selective deposition, changing the surface"], "definition": "The energy of the slab with one adsorbate, less those of the relaxed clean slab and the free adsorbate, so that a negative one means binding. It has no zero-point, thermal or spin–orbit term.", "method": "Plane-wave PAW DFT, with a dipole correction and Gaussian smearing of 0.2 eV, extrapolated to none. r²SCAN+rVV10 relaxed the slabs at a cutoff of 570 eV with a shifted 2×2 mesh, and their energies are single points with a Γ-centred 3×3 mesh. rev-vdW-DF2 and vdW-DF2 each relaxed the lowest structure and its references again, with no search of its own (so a looser form may be lower in it) and with the slab scaled to its own lattice, at 510 eV (570 for vdW-DF2). The free adsorbate is in a box, at Γ with 0.01 eV of smearing. The DFT code's cutoffs are the middle of a smooth edge, and its single points have its search for lower electronic states. The slab's runs have no spin.", "slab": "The slab was cut from the bulk crystal, with 4 atomic layers. The lowest 2 are held at the bulk's places. Its cell has 52 Ti and 52 N, and one adsorbate on one side, which is 0.86 per nm².", "search": "The learned potential PET-MAD with D3 and another learned potential proposed poses from 208 starts and 64 further moves. DFT took a few steps in 3 trials, and went on to relax 2. The search was for the whole molecule, and didn't look for its reactions, whose products may lie much lower. Starts were put in contact, so a barrier may lie between the gas and a structure here.", "known_errors": "Against 5 measured energies of small molecules on RuO₂, IrO₂ and TiN, r²SCAN+rVV10 failed our check. It missed them by 0.47 eV on average (41% of their mean), mostly binding too strongly. The other methods' errors in the energies were 31% in rev-vdW-DF2, 17% in vdW-DF2 and 36% in RPBE. None of those adsorbates had Cl or Hf. Against the RPA on its own structures, on Cu, Ru, Mo and TiN, r²SCAN+rVV10 bound molecules more strongly by 0.42 eV on average (44%, in 38 cases), and atoms and radicals by 0.45 eV (12%, in 17). rev-vdW-DF2 did so by 21% and 13%. In 70 random cases, two searches that were at least as thorough as this one differed by over 0.05 eV in five (by up to 1.2 eV, or about 50%), and in a sixth only one of them found a minimum with the molecule whole. So a lower structure is missed in a few per cent or more. In 25 cases, 1.3 to 2 times the area moved the energy by 0.02 eV on average (1%), and 0.19 at most. On ten metallic faces two more held layers moved CO's and O's energies by 0.06 eV on average (2%), and by 0.13 at most. ", "adsorption_energy_eV": {"r²SCAN+rVV10": -3.67, "rev-vdW-DF2": -3.2, "vdW-DF2": -2.63}, "agreement": "The 3 functionals agree on the sign. They span 1.04 eV, or 28% of r²SCAN+rVV10's value.", "log10_of_the_desorption_rate_per_s": {"about": "Only an estimate, which takes the binding energy for the barrier. Its prefactor of 1e16 per second is assumed, and could be off by two or three powers of ten. Each 0.1 eV of error in the energy is about another, and r²SCAN+rVV10 mostly binds too strongly, so the true rate is probably higher, and may lie outside the range. A reaction may come first.", "150 °C": {"r²SCAN+rVV10": -28, "range_over_the_functionals": [-28, -15]}, "300 °C": {"r²SCAN+rVV10": -16, "range_over_the_functionals": [-16, -7]}}, "in_r²SCAN+rVV10": {"geometry": {"about": "A bond here is a distance within 0.4 Å of the sum of two covalent radii, or 0.3 Å with H.", "binding": "Its Hf is bonded to 1 N of the surface; 4 of its Cl are each bonded to 1 Ti of the surface.", "bonds_to_the_surface": {"adsorbate Hf (which had bonds to 4 Cl) to surface N (which had bonds to 5 Ti)": {"ang": [2.02], "bond_index_ICOBI": [1.04]}, "adsorbate Cl (which had bonds to 1 Hf) to surface Ti (which had 5 N among its neighbours)": {"ang": [2.61, 2.61, 2.61, 2.61], "bond_index_ICOBI": [0.28, 0.28, 0.28, 0.28]}}, "height_of_its_lowest_Hf_over_the_outermost_N_and_Ti_ang": 2.24, "its_most_changed_bonds_free_and_adsorbed_ang": {"Hf–Cl": [[2.3, 2.45], [2.3, 2.45], [2.3, 2.45], [2.3, 2.449]]}, "largest_move_in_the_slab_but_for_H_ang": {"Ti": 0.2}, "shortest_distance_to_its_periodic_images_ang": 6.1}, "parts_of_the_energy_eV": {"straining_the_slab": 0.76, "straining_the_adsorbate": 2.7, "between_its_periodic_images_without_the_slab": 0.01, "joining_the_two_in_those_shapes": -7.14}, "rVV10's_term_within_the_whole_eV": -0.72, "bader_charges_e": {"net_on_the_adsorbate's_atoms": -0.6, "at_its_closest_bonds_before_and_after": {"adsorbate Hf (which had bonds to 4 Cl)": [2.39, 2.21], "surface N (which had bonds to 5 Ti)": [-1.78, -1.89], "adsorbate Cl (which had bonds to 1 Hf)": [-0.6, -0.7], "surface Ti (which had 5 N among its neighbours)": [1.84, 1.82]}}, "dipole_of_the_free_adsorbate_debye": 0.01, "work_function_clean_and_covered_eV": [2.78, 3.68], "d_band_centre_of_the_clean_site_from_the_fermi_level_eV": {"Ti": 0.83}, "vibrations": {"about": "Harmonic and unscaled. The slab is fixed but for atoms bonded to the adsorbate (unless 6.5 or more times as heavy as their partner), so some modes are partly the slab's. The zero-point change is with all of it fixed. The adsorbed list has only modes with over 12% of their kinetic energy on the adsorbate, so it may lack the Hf–N stretching against the surface, in which mostly the slab's lighter atom moves. Modes against the surface are rough, and those under 100 cm⁻¹ aren't listed.", "free_per_cm": [398, 396, 396, 383, 103, 103, 103, 103, 103], "adsorbed_per_cm": [322, 317, 316, 298, 271, 269, 269, 265, 256, 251, 183, 160, 160, 158, 149, 122, 122, 119], "change_of_zero_point_energy_on_adsorption_eV": 0.03}, "structure": {"about": "In Å, from the slab's nearest atom, with z along the outward normal.", "cell_ang": [[10.77, 0.0, 0.0], [0.0, 10.77, 0.0], [0.0, 0.0, 27.0]], "adsorbate": ["Hf 0.00 0.00 2.02", "Cl -2.37 -0.47 2.41", "Cl -0.47 2.37 2.41", "Cl 2.37 0.47 2.41", "Cl 0.47 -2.37 2.41"], "nearest_atoms_of_the_slab": ["N 0.00 0.00 0.00", "Ti -2.18 -0.43 -0.19", "Ti 0.42 -2.18 -0.19", "Ti -0.43 2.18 -0.19", "Ti 2.18 0.43 -0.19", "N -4.18 -0.84 -0.19", "N 4.18 0.84 -0.19", "N -0.84 4.18 -0.19", "N 0.84 -4.18 -0.19", "N -2.51 1.67 -0.19", "N -1.67 -2.51 -0.19", "N 1.67 2.51 -0.19", "N 2.51 -1.67 -0.19", "Ti -2.92 3.73 -0.31"]}}, "as_the_other_functionals_relaxed_it": {"rev-vdW-DF2": {"lattice_longer_by_percent": 0.1, "bond_from_its_Hf_to_N_ang": 2.03}, "vdW-DF2": {"lattice_longer_by_percent": 2.5, "bond_from_its_Hf_to_N_ang": 2.04}}, "orbital_levels_from_the_vacuum_eV": {"about": "An empty level within 1.2 eV of the vacuum is left out.", "r²SCAN+rVV10": {"free_adsorbate": {"highest_filled": -8.66, "lowest_empty": -2.77}}}, "runs_below": "They are those on the slab with its adsorbate, and any that ran out of memory. The references' had like inputs, and are left out with their warnings. The first steps were stopped after six on purpose, which the DFT code can call a failure.", "run_times": ["relaxations with a learned potential, and not DFT, 2 runs (109 atoms): 3 to 25 s each on one shared H100.", "anneals by molecular dynamics, and relaxations with a learned potential, and not DFT (109 atoms): 43 s on one shared H100.", "search for poses with the learned potential PET-MAD-S 1.6.0 and D3 (109 atoms): 843 s on 16 vCPUs (AMD EPYC).", "r²SCAN+rVV10 first steps from several poses in the DFT code (109 atoms): 587 s on 8 vCPUs (AMD EPYC).", "r²SCAN+rVV10 relaxation (109 atoms): 157 s on 8 vCPUs (AMD EPYC).", "r²SCAN+rVV10 forces at displaced structures, for vibrations, in the DFT code (109 atoms): 3,291 s on 8 vCPUs (AMD EPYC).", "r²SCAN+rVV10 single point (109 atoms): 294 s on 16 vCPUs (AMD EPYC).", "run in the DFT code that needed more memory: 362 s on 8 vCPUs (AMD EPYC).", "rev-vdW-DF2 relaxation (109 atoms): 71 s on 8 vCPUs (AMD EPYC).", "rev-vdW-DF2 single point (109 atoms): 67 s on 16 vCPUs (AMD EPYC).", "vdW-DF2 relaxation (109 atoms): 160 s on 8 vCPUs (AMD EPYC).", "vdW-DF2 single point (109 atoms): 64 s on 16 vCPUs (AMD EPYC)."]}